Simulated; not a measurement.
{"formula": "Au4In2Bi", "space_group": "C2/c", "property": "electric field gradients and quadrupole couplings", "method": {"name": "r²SCAN", "program": "dft", "known_error": "These runs use's own PAW data, which differ from the ground state's."}, "notes": ["Spin–orbit coupling is left out, which can move the gradients at and beside Au, In and Bi. In our tests it moved some heavy elements' by next to nothing, and Bi's in Bi₂Se₃ by over half."], "caution": "Some of these results are doubtful; see the notes after them.", "structure": {"cell": {"a": 17.49, "b": 5.273, "c": 6.99, "beta": 105.92}, "sites": [["Au", "8f", 0.0759, 0.2594, 0.1896], ["Au", "8f", 0.1803, 0.3934, 0.9342], ["In", "8f", 0.174, 0.1154, 0.5852], ["Bi", "4e", 0, 0.769, 0.25]], "relaxed_in": "r²SCAN", "starting_structure": "a calculated one from the Alexandria database"}, "values": {"sites": {"Au1": {"Vzz_1e21_V_per_m2": 11.8, "asymmetry": 0.52, "isotope": "197Au", "quadrupole_coupling_size_MHz": 156, "highest_NQR_line_MHz": 81.2}, "Au2": {"Vzz_1e21_V_per_m2": -15.2, "asymmetry": 0.47, "isotope": "197Au", "quadrupole_coupling_size_MHz": 202, "highest_NQR_line_MHz": 104}, "In": {"Vzz_1e21_V_per_m2": 9.03, "asymmetry": 0.9, "isotope": "115In", "quadrupole_coupling_size_MHz": 168, "highest_NQR_line_MHz": 26.1}, "Bi": {"Vzz_1e21_V_per_m2": -17.8, "asymmetry": 0.87, "Vzz_axis": "at 72° to its shortest bond (to Au)", "isotope": "209Bi", "quadrupole_coupling_size_MHz": 182, "highest_NQR_line_MHz": 28.3}}}, "ground_state": {"method": "r²SCAN", "program": "dft", "energy_above_hull_meV_per_atom": 60, "magnetic_order": "none"}, "notes_on_the_results": {"notes": ["The gradients are for atoms at rest. Vzz is the tensor's principal value of largest size. A coupling is the size of eQVzz/h, for the isotope's tabulated quadrupole moment Q (Stone, IAEA, INDC(NDS)-0833, 2021, and for Bi arXiv:2503.19488). A site's number counts its element's sites in the structure's order.", "At Bi, a coarser mesh of k-points changes the gradient by 6%.", "By Löwdin's projections in the DFT code, Bi's p orbital along the axis of Vzz holds 1.11 electrons, and the two across it 1.07 each on average. These counts move charge from anions to cations, so they compare only between sites with like neighbours, and to about 0.03 electron. In our tests an imbalance of under 0.2 electron followed the gradient poorly.", "The gradient at Au1 and Au2 is less sure than the known error says. Those of linear gold(I) were 11 to 38% too small, and those of square-planar gold(III) up to 1.9 mm/s off, most of all where the measured one is near zero.", "At Au1, Au2 and In, a coarser mesh of k-points may change the gradient by up to a quarter, or by 0.04 × 10²¹ V/m² where it is small.", "Where the asymmetry is near 1, Vzz's sign and axis say little.", "The remaining notes are on the crystal's structure and ground state.", "The crystal's relaxation moved far from the starting structure."]}, "run_times": {"this_property": ["r²SCAN single point with electric field gradients (14 atoms, 675 k-points): 39 s on 16 vCPUs (Intel Xeon).", "r²SCAN single point with electric field gradients on a coarser k-mesh as a check (14 atoms, 315 k-points): 2.9 min on 4 vCPUs (Intel Xeon).", "r²SCAN single point (14 atoms, 315 k-points): 35 s on 16 vCPUs (Intel Xeon).", "Together these used 31 vCPU-minutes."]}}